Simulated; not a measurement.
{"formula": "Rb3FeS3", "space_group": "P2_1/c", "property": "lattice thermal conductivity", "of": {"temperature_K": 600}, "method": {"name": "the phonons' Boltzmann equation with three-phonon, four-phonon and isotope scattering but none by spins, and wave-like tunnelling between branches, on forces from r²SCAN+rVV10", "program": "The DFT code, phono3py 4.13 and FourPhonon 1.3, with our own scripts for the force constants", "known_error": "In our tests near 300 K, some in PBEsol, crystals that were too anharmonic for this method or had imaginary modes came out at 0.3 to 4 times the measured value."}, "notes": ["The crystal is taken as perfectly ordered, and any mixing of its elements on one kind of site, as in a solid solution, would usually lower the conductivity, and greatly if their masses differ widely.", "The forces are those of the antiferromagnetic state that was calculated, at 0 K. Heat that the spins carry is left out, and so is their scattering of phonons. That scattering would lower the lattice's part, above all where the spins are disordered. In our test at 300 K, MnF₂, MnO and MnTe, and NiO and Fe₂O₃ with a U, came out at 0.7 to 1.4 times their measured conductivities, but Cr₂O₃ at 3.4 times.", "An element's sites are numbered in the order in which the structure lists them.", "Wavevectors q are in the reciprocal axes of the conventional cell.", "The remaining notes are on the crystal's structure and ground state.", "Without a U, the gap in r²SCAN+rVV10 of a compound with moments on an open d shell can be several times too narrow.", "r²SCAN+rVV10 can choose the wrong magnetic order, or give one to a crystal that really has none."], "caution": "Some of these results are doubtful; see the notes after them.", "structure": {"cell": {"a": 7.924, "b": 12.754, "c": 10.262, "beta": 127.07}, "sites": [["Rb", "4e", 0.1121, 0.1349, 0.4853], ["Rb", "4e", 0.1441, 0.0758, 0.8886], ["Rb", "4e", 0.3725, 0.6874, 0.578], ["Fe", "4e", 0.4379, 0.0557, 0.3491], ["S", "4e", 0.1509, 0.1602, 0.196], ["S", "4e", 0.3603, 0.6096, 0.883], ["S", "4e", 0.3815, 0.5531, 0.2553]], "relaxed_in": "r²SCAN+rVV10", "starting_structure": "a calculated one from the Materials Project"}, "values": {"conductivity_W_per_m_K": null}, "ground_state": {"method": "r²SCAN+rVV10", "program": "dft", "energy_above_hull_meV_per_atom": 0, "magnetic_order": "antiferromagnetic"}, "notes_on_the_results": {"notes": ["The conductivity isn't settled, since in displacements as large as thermal motion's at 600 K the cubic forces are 34.5% of the harmonic ones, and we trust force constants of the lattice at rest only up to 30%. The fitted force constants give no imaginary phonon.", "Its phonons' widths are on average 16.5% of their frequencies, counting none as over 100%, where we trust this perturbation theory only up to 8%. Without four-phonon scattering, whose calculated rates are unsure once they are so high, the mean width would be 10.0%. The solution itself came to 0.31 W/(m K), as a mean over directions. That and the figures below may be far off, and count as no values. In our tests, crystals that were too anharmonic mostly came out at 0.4 to 0.9 times their measured conductivities, but CuI at 4 times. The force constants were fitted to the forces in 36 randomly displaced supercells, with Born charges found by perturbation theory with PBEsol+U, on the crystal as relaxed in that, with a U of 3.5 eV on Fe.", "By direction, the solution came to 0.31 W/(m K) along a, 0.27 along b and 0.32 along c, and its principal values are 0.27, 0.31 and 0.33. The lowest lies along b.", "The heat capacity is 1.38 MJ/(m³ K). In displacements as large as classical thermal motion's, the cubic forces are 34% of the harmonic ones. The strongest bonds set that figure, which says little of a loosely held atom. Over all the modes, most of which carry little heat, the phonons' widths are on average 16.5% of their frequencies, and would be 10.0% without four-phonon scattering. Four-phonon collisions make 33% of the scattering of those that carry the heat.", "Half of the heat is carried by phonons below 24 cm⁻¹, and nine tenths below 96, in a spectrum that reaches 371 and whose widest gap runs from 208 to 284. Half is carried by free paths of over 3.4 nm, in modes that hold 0.46% of the heat capacity. Half is carried by phonons that are faster than 1.4 km/s, and half by those that live longer than 1.7 ps. These medians follow whichever modes still carry the heat, so more scattering can raise them.", "By frequency, in steps of 50 cm⁻¹ from zero, the shares of the heat are 72, 18, 3, 0, 0, 0 and 3%, with 3% above 350. By branch, counted from the lowest at each wavevector, the first 6 carry 21, 24, 11, 8, 1 and 1%, and the other 78 together 33%.", "These are the 8 modes with the largest shares of the heat on this mesh of 175 wavevectors, each with its number of equivalent wavevectors, its frequency, speed and lifetime, and their joint share: branch 2 at q = (1/7, 0, 0), ×2, 11 cm⁻¹, 1.5 km/s, 22 ps, 6.6%; branch 1 at q = (0, 1/5, 0), ×2, 8 cm⁻¹, 1.4 km/s, 21 ps, 3.9%; branch 3 at q = (0, 1/5, 0), ×2, 15 cm⁻¹, 2.8 km/s, 5.5 ps, 3.8%; branch 4 at q = (1/7, 0, 0), ×2, 29 cm⁻¹, 3.5 km/s, 2.2 ps, 3.6%; branch 2 at q = (1/7, 1/5, −1/5), ×4, 15 cm⁻¹, 1.8 km/s, 4.7 ps, 3.1%; branch 4 at q = (1/7, 1/5, 0), ×4, 31 cm⁻¹, 3.4 km/s, 1.3 ps, 3.1%; branch 2 at q = (1/7, 0, −1/5), ×2, 13 cm⁻¹, 1.9 km/s, 6.2 ps, 2.8%; branch 2 at q = (1/7, 1/5, 0), ×4, 16 cm⁻¹, 1.8 km/s, 4.0 ps, 2.8%. The modes nearest Γ also stand for the longer waves that the mesh misses, so their shares, and those of the lowest frequencies, depend on the mesh. The four-phonon rates are sampled at random, so the lifetime and share of a mode that is scattered mostly that way can be far off.", "It would be 18% higher without four-phonon scattering, the same with one isotope of each element, and the same by relaxation times, which treat every collision as resisting the flow. Tunnelling between modes gives 71% of it, or 0.22 W/(m K), which is left out of the shares of the heat above. Our own correction for the longest sound waves, which phono3py's mesh samples poorly, gives 5% of the conductivity. In grains of 100 nm, whose walls scatter every phonon, it is 0.30 W/(m K), or 97% as much. That includes 0.22 W/(m K) of tunnelling, which was calculated again with the walls' scattering added to the modes' widths. Of the heat in those grains, tunnelling aside, half is carried below 26 cm⁻¹ and nine tenths below 101, and the lowest three branches carry 53%. With tunnelling, the conductivity within such a grain is 0.31 W/(m K) along a, 0.27 along b and 0.32 along c. Tunnelling isn't calculated again for the mean values without four-phonon scattering and with one isotope of each element, but is held at 0.22 W/(m K).", "By the fitted force constants, the lowest optical mode at Γ is 25 cm⁻¹, with 69% of its kinetic energy on Rb (44% on Rb2 and 16% on Rb3), 19% on S and 12% on Fe; and the lowest mode of the waves that double the cell, at q = (0, 1/2, 0), is 18 cm⁻¹, with 64% of its kinetic energy on Rb (23% on Rb2 and 23% on Rb1), 23% on S and 13% on Fe. Under 40 cm⁻¹ the fit can be off by tens of cm⁻¹, and can hide a weak instability. A mode can be low because its atoms are heavy, so these shares needn't show which atom is held most loosely.", "At 600 K its phonons are strongly damped. Heat then also shifts their frequencies, which is left out, and can change the value by a third or more.", "A separate calculation of its harmonic spectrum, by frozen waves, found no imaginary mode at its own wavevectors."]}, "run_times": {"this_property": ["Drawing of randomly displaced supercells: 4 s on 4 vCPUs (AMD EPYC).", "r²SCAN+rVV10 single point, 38 runs (spin-polarised): from 43 s (168 atoms, 1 k-point) to 4.4 min (280 atoms, 2 k-points) on 16 vCPUs (AMD EPYC), summing to 79 min.", "r²SCAN+rVV10 single point, 2 runs (280 atoms, 4 k-points, spin-polarised): 2.2 to 6.0 min each on 32 vCPUs.", "PBEsol+U single point, 2 runs (56 atoms, spin-polarised): 15 s (8 k-points) and 37 s (36 k-points) on 16 vCPUs (AMD EPYC).", "PBEsol+U relaxation (56 atoms, 8 k-points, spin-polarised, 6 steps): 31 s on 16 vCPUs (AMD EPYC).", "PBEsol+U single point with band energies, 3 runs (56 atoms, 36 k-points, spin-polarised): from 54 s (bands at 12 k-points) to 2.1 min (bands at 45 k-points) on 16 vCPUs (AMD EPYC), summing to 4.1 min.", "PBEsol+U DFPT permittivity and Born charges with their ground state (56 atoms, 12 k-points, further k-points of its own for the field's response, spin-polarised): 3.9 min on 16 vCPUs (AMD EPYC).", "phono3py and FourPhonon, phonon Boltzmann transport with three-phonon scattering and randomly sampled four-phonon processes, after a fit of force constants to given forces (28 atoms, 175 three-phonon q-points): 13 min on 16 vCPUs (AMD EPYC).", "Together these used 32 vCPU-hours."]}}